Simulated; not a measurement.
{"formula": "AgCuHgSiS4", "space_group": "I-4", "property": "band gap", "method": {"name": "HSE06, without phonons or spin–orbit coupling, but for the values that name the coupling", "program": "dft", "known_error": "In our tests on 80 compounds of Cu or Ag, HSE06 missed the measured gap by 0.35 eV on average, and was usually too narrow."}, "notes": ["The change that spin–orbit coupling makes to the gap is from HSE06 made self-consistent with it."], "values": {"band_gap_eV": 1.46, "gap_type": "direct", "valence_top_at": "Γ", "conduction_bottom_at": "Γ", "least_direct_gap_eV": 1.46, "band_gap_with_spin_orbit_eV": 1.45, "least_direct_gap_with_spin_orbit_eV": 1.45}, "structure": {"cell": {"a": 5.574, "c": 10.658}, "sites": [["Ag", "2a", 0, 0, 0], ["Cu", "2b", 0, 0, 0.5], ["Hg", "2c", 0, 0.5, 0.25], ["Si", "2d", 0, 0.5, 0.75], ["S", "8g", 0.1969, 0.2662, 0.6278]], "relaxed_in": "r²SCAN", "starting_structure": "a calculated one from the Open Quantum Materials Database"}, "ground_state": {"method": "r²SCAN", "program": "dft", "energy_above_hull_meV_per_atom": 7, "band_gap_eV": 0.62, "band_gap_with_spin_orbit_eV": 0.59, "magnetic_order": "none"}, "run_times": {"this_property": ["HSE06 single point with band energies (8 atoms, 5×5×5 k-mesh, bands at 2 k-points): 79 s on 16 vCPUs (Intel Xeon).", "HSE06 single point (8 atoms, 3×3×3 k-mesh): 12 s on 16 vCPUs (Intel Xeon).", "HSE06+SOC single point (8 atoms, 3×3×3 k-mesh): 59 s on 16 vCPUs (Intel Xeon).", "Together these used 40 vCPU-minutes."]}}